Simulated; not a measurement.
{"material": "amorphous Zn₄₆In₃₂Ga₂₂ oxide", "nominal_atomic_percent": {"Ga": 9.69, "In": 14.1, "O": 55.95, "Zn": 20.26}, "how_its_cells_were_made": "The learned potential PET-MAD-S 1.6 cooled 6 melts of about 101 atoms (starting temperature 3000 to 3500 K) at 66 to 77 K/ps, with its pressure corrected to DFT's, to 45% of their starting temperature, and then to 300 K in a few ps. VASP, in r²SCAN+rVV10 without spin, then relaxed each glass's atoms and volume at 0 K. Springs kept the hot anions from pairing. So fast a quench leaves more disorder than a real glass has, and the composition may really crystallise or unmix.", "cell": "Number 6 of 6. One cell's values scatter about the glass's.", "atoms_in_the_cell": {"Ga": 10, "In": 14, "O": 56, "Zn": 20}, "structure": {"method": "A learned potential's quench, last relaxed in r²SCAN+rVV10 by our DFT code.", "cubic_cell_side_angstrom": 10.699, "positions_angstrom": {"Ga": [[2.49, 2.41, 4.62], [0.3, 4.97, 9.47], [9.35, 7.96, 3.34], [9.64, 0.94, 8.5], [6.08, 8.04, 4.04], [10.22, 2.61, 3.63], [1.8, 9.98, 0.24], [3.38, 9.91, 8.27], [10.68, 6.64, 6.9], [0.87, 0.27, 6.54]], "In": [[0.58, 5.27, 4.48], [9.07, 3.37, 0.18], [7.72, 6.22, 8.81], [2.01, 7.44, 2.05], [6.72, 0.81, 9.39], [2.87, 4.27, 1.79], [9.47, 0.41, 0.93], [7.6, 1.8, 5.87], [6.25, 5.78, 2.17], [9.67, 8.6, 9.15], [6.2, 8.96, 6.85], [3.37, 6.86, 4.99], [3.39, 10.11, 4.8], [8.2, 5.7, 5.26]], "O": [[1.65, 6.41, 6.11], [5.76, 9.69, 3.33], [3.69, 8.24, 8.95], [9.91, 6.93, 4.79], [8.69, 7.23, 10.46], [7.95, 4.79, 1.36], [8.05, 1.65, 7.94], [2.17, 8.59, 3.89], [8.69, 10.4, 9.72], [5.11, 10.56, 7.84], [3.06, 8.97, 1.08], [6.78, 4.71, 3.99], [3.88, 3.32, 3.6], [7.36, 10.41, 5.74], [0.59, 6.61, 8.69], [9.58, 9.61, 4.15], [0.77, 10.66, 1.66], [0.79, 8.83, 10.04], [10.35, 1.74, 10.13], [2.35, 9.92, 6.79], [7.65, 7.36, 2.83], [5.92, 3.0, 6.3], [0.16, 4.63, 0.59], [4.89, 4.51, 1.14], [10.02, 4.97, 6.41], [1.36, 0.66, 4.78], [9.27, 2.13, 2.12], [5.04, 2.3, 9.06], [2.55, 0.36, 9.58], [1.3, 2.79, 3.12], [9.21, 7.65, 7.37], [2.68, 2.51, 0.56], [1.7, 4.04, 8.7], [2.68, 6.16, 0.43], [8.22, 9.82, 1.83], [6.79, 8.25, 8.67], [4.58, 8.53, 5.55], [10.11, 10.15, 7.34], [0.56, 1.71, 7.69], [7.22, 5.44, 7.0], [2.22, 5.72, 3.27], [9.58, 4.37, 3.69], [5.75, 7.43, 0.73], [7.28, 2.27, 0.1], [1.6, 3.63, 5.65], [10.58, 7.44, 2.06], [5.8, 5.24, 9.31], [6.93, 1.76, 3.74], [3.62, 0.54, 2.85], [4.13, 5.22, 6.23], [9.19, 4.6, 9.15], [3.87, 1.38, 5.47], [9.61, 2.05, 5.29], [5.32, 10.53, 0.02], [4.86, 6.77, 3.48], [7.26, 7.76, 5.41]], "Zn": [[1.52, 2.27, 9.52], [2.45, 4.73, 7.08], [5.93, 3.6, 10.39], [0.7, 9.91, 3.58], [8.94, 9.16, 5.99], [7.55, 10.55, 3.55], [5.35, 8.64, 9.93], [5.04, 1.67, 3.59], [2.08, 1.38, 2.02], [9.57, 6.03, 1.15], [7.77, 3.38, 2.87], [4.67, 9.83, 1.78], [5.14, 4.17, 4.85], [4.54, 6.08, 10.54], [2.11, 7.37, 9.59], [4.07, 1.38, 10.46], [4.75, 1.73, 7.18], [10.58, 3.2, 6.66], [7.52, 8.28, 0.97], [5.6, 4.61, 7.47]]}}, "density": {"method": "The volume that VASP's r²SCAN+rVV10 gave after the learned potential's quench.", "known_error": "It was 4% from the measured density (root mean square) in 45 oxide glasses and dense films.", "g_per_cm3": 6.11}, "thermal_conductivity": {"method": "Calculated by the harmonic theory of Allen and Feldman, in r²SCAN+rVV10 without spin, by our plane-wave PAW DFT code. That relaxed the cell's atoms again at its volume, to 0.003 eV/Å, and found its force constants by perturbation theory, at 500 eV and Γ. They were interpolated to 4×4×4 wavevectors, with the long-ranged forces of the Born charges. A mode's diffusivity sums its couplings to the others by the heat flux, and we gave that sum's delta function a Gaussian's standard deviation of 0.99 meV, which is four spacings of the lower half of the modes. The modes have Bose–Einstein statistics, and the structure is frozen at every temperature. Anharmonicity, the long free paths of sound waves, any electrons' heat and a film's interfaces are left out.", "known_error": "It usually reads low, and it failed its check on films. For about 55 bulk oxide glasses at room temperature, it gave a median 0.8 of the measured value, and 0.65 to 1.1 for eight in ten. About a quarter of those were measured as diffusivities, which we multiplied by our own heat capacities. For 19 oxide and nitride films the median was 0.8 too, but that range was 0.5 to 1.6, and it predicted the changes between one laboratory's films no better than assuming none. In–Zn and In–Ga–Zn oxides read 0.45 to 0.75, and no oxide of Hf or Zr could be checked. Other temperatures are nearly unchecked, and the cold values can be much lower still, as Si₃N₄'s was at 100 K.", "at_300_k_w_per_m_k": 0.788, "along_x_y_and_z_at_300_k_w_per_m_k": [0.796, 0.777, 0.792], "by_temperature_w_per_m_k": {"100 K": 0.461, "150 K": 0.595, "200 K": 0.686, "250 K": 0.747, "300 K": 0.788, "400 K": 0.838, "500 K": 0.865, "600 K": 0.881}}, "dielectric_response": {"method": "Perturbation theory in r²SCAN+rVV10 by our DFT code, on a shifted 2×2×2 mesh, with the ions' part from the harmonic modes at Γ. One soft mode can dominate that part in a cell.", "known_error": "These weren't themselves checked against measurements. In 356 oxide cells both constants were a median 2% above those of a method in VASP, whose static constant erred by about 25% against measured oxides. That one was 1.6 to 1.8 times too high for five of nine films with much La or Zr, and only 0.4 to 0.6 of the four highest measured constants, those of Nb₂O₅, SrTa₂O₆, LaLuO₃ and a bismuth borate.", "electronic_dielectric_constant": 4.28, "static_dielectric_constant": 14.2, "mean_born_charges_e": {"Ga": 2.84, "In": 3.28, "O": -2.09, "Zn": 2.13}}, "run_times": ["r²SCAN+rVV10 relaxation, perturbation theory with a field and Allen–Feldman sums in our DFT code (100 atoms): 708 s on 16 vCPUs (AMD EPYC)."]}